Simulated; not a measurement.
{"formula": "TeI", "space_group": "P-1", "property": "relaxed structure and formation energy", "method": {"name": "r²SCAN+rVV10", "program": "dft", "known_error": "On crystals of molecules or chains in our tests, it missed measured formation enthalpies by 0.07 eV per atom and volumes by 3% on average. Its competing phases and elements may have used any of our builds. Put on one zero, their energies agreed within 0.13 meV per atom in nine of ten, but about one magnetic run in fifty ended in another state."}, "notes": ["A learned potential took the relaxation's first steps, and DFT finished it. No distortion of lower symmetry was looked for, except any that an order of spins or orbitals brings, so the crystal may be unstable against one.", "The values with spin–orbit coupling rest on a further run, with no atom moved. All the others leave it out.", "The hull is built from a list of measured and predicted phases of these elements, in the same method. Most of those were relaxed by a learned potential and then loosely by DFT, which in a few left the potential's cell as it was.", "A label such as Te1 counts that element's sites, in the structure's order.", "A real form can lie above another if it is made at high pressure or temperature. DFT can also misrank two forms, as r²SCAN puts rutile above anatase, and hcp Co above bcc."], "caution": "Some of these results are doubtful; see the notes after them.", "values": {"formation_energy_eV_per_atom": -0.082, "energy_above_hull_meV_per_atom": 8, "cohesive_energy_eV_per_atom": 2.06, "band_gap_eV": 0.94, "gap_is_direct": true, "least_direct_gap_eV": 0.94, "density_g_per_cm3": 5.42, "volume_Å3_per_atom": 39.01, "magnetic_order": "none", "formation_energy_with_spin_orbit_eV_per_atom": -0.078, "band_gap_with_spin_orbit_eV": 0.94, "least_direct_gap_with_spin_orbit_eV": 0.95, "dimensions_of_bonding": 1, "is_polar": false, "nearest_neighbours_Å": {"Te–I": 2.76, "Te–Te": 2.81}, "neighbours": {"Te1 and Te2": "2 Te at 2.81 to 2.90 Å and 2 I at 3.11 to 3.33 Å", "Te3 and Te4": "1 I at 2.76 to 2.77 Å and 2 Te at 2.81 to 2.90 Å", "I1 and I2": "1 Te at 2.76 to 2.77 Å", "I3 and I4": "2 Te at 3.11 to 3.33 Å (84° apart)"}, "lowest_mixture_of_other_formulas": [{"formula": "Te2I", "space_group": "C2/m", "share_of_atoms": 0.643, "formation_energy_eV_per_atom": -0.068, "structure_is_from": "our own calculations"}, {"formula": "TeI4", "space_group": "Pnma", "share_of_atoms": 0.357, "formation_energy_eV_per_atom": -0.13, "structure_is_from": "the Materials Project"}], "energy_above_that_mixture_meV_per_atom": 8}, "measured": ["Measured at an unlisted temperature: a = 7.992 Å, b = 8.212 Å, c = 9.958 Å, α = 90.13°, β = 102.89° and γ = 104.37° (Kniep et al., Zeitschrift für anorganische und allgemeine Chemie 422, 17, 1976; COD 1527660). The relaxed volume is 1.3% larger. In the measured cell, the relaxed fractional coordinates put every atom within 0.06 Å of its measured place.", "Measured: band gap 1.1 eV (300 K, thermal activation).", "Measured: band gap 1.3 eV (α, single crystal, electrical conductivity vs temperature).", "Measured: density 5.49 g/cm³ (α, single crystal).", "Measured: density 5.41 g/cm³ (α, single crystal, observed density, direct density measurement).", "Measured: formation enthalpy -7.95 kJ/mol (α, 298.15 K, vapour pressure).", "Measured: formation enthalpy -7.91 kJ/mol (α, 298.15 K, e.m.f.).", "Measured: optical gap 1.0 eV (α, powder, diffuse reflectance).", "Measured: volume 38.41 Å³/atom (diffraction)."], "structure": {"cell": {"a": 8.083, "b": 8.213, "c": 9.993, "alpha": 89.74, "beta": 103.31, "gamma": 104.44}, "sites": [["Te", "2i", 0.003, 0.4851, 0.1989], ["Te", "2i", 0.0053, 0.0093, 0.1954], ["Te", "2i", 0.2641, 0.8126, 0.8122], ["Te", "2i", 0.2715, 0.3175, 0.2886], ["I", "2i", 0.2891, 0.8185, 0.5405], ["I", "2i", 0.2896, 0.3198, 0.5682], ["I", "2i", 0.2971, 0.3121, 0.9309], ["I", "2i", 0.3017, 0.8386, 0.1742]], "relaxed_in": "r²SCAN+rVV10", "before_relaxation": {"source": "a measured one from the Crystallography Open Database", "space_group": "P-1", "cell": {"a": 7.992, "b": 8.212, "c": 9.958, "alpha": 90.13, "beta": 102.89, "gamma": 104.37}, "sites": [["Te", "2i", 0.001, 0.4788, 0.2001], ["Te", "2i", 0.0049, 0.0044, 0.1935], ["Te", "2i", 0.2686, 0.8145, 0.81], ["Te", "2i", 0.2728, 0.3152, 0.2887], ["I", "2i", 0.2871, 0.8174, 0.5384], ["I", "2i", 0.2885, 0.3193, 0.5667], ["I", "2i", 0.2997, 0.3101, 0.9327], ["I", "2i", 0.3024, 0.843, 0.1713]]}}, "notes_on_the_results": {"notes": ["The strongest bonds, judged by their lengths, form chains, and the shortest contact between those is Te–I at 3.56 Å.", "The formation energy is relative to trigonal Te and solid I₂.", "Another structure of this formula, a measured one (COD 1527659) in space group C2/m, lies 8 meV per atom below the crystal. That structure has a formation energy of −0.090 eV per atom and 38.6 Å³ per atom, and is listed with 8 atoms in its primitive cell. On its own mesh of k-points, that structure's gap is 0.9 eV in r²SCAN+rVV10 (a full calculation, which looks between those k-points, may find it up to 1 eV narrower, or closed).", "The Te₂I in the mixture lies 3 meV per atom below a measured form, which is in space group Pnma (COD 1527658).", "No moments survive from a start with parallel spins.", "The band gap is direct, at the zone-boundary point k = (0.5, 0, −0.5). The valence bands are as high at the zone-boundary point k = (0, 0, 0.5), to within 0.01 eV. Here k is in the reciprocal axes of the conventional cell.", "At its size, the gap in r²SCAN+rVV10 is typically 20 to 40% too narrow, by our tests, and can be under half the real one."]}, "run_times": {"relaxation_and_ground_state": ["r²SCAN+rVV10 single point (16 atoms, 18 k-points, spin-polarised): 15 s on 16 vCPUs (AMD EPYC).", "r²SCAN+rVV10 single point (16 atoms, 12 k-points): 17 s on 4 vCPUs (AMD EPYC).", "r²SCAN+rVV10 relaxation, 2 runs (16 atoms): 20 s (75 k-points, 2 steps) and 33 s (18 k-points, 11 steps) on 16 vCPUs (AMD EPYC).", "r²SCAN+rVV10 single point with band energies, 2 runs (16 atoms, 18 k-points): 17 s (bands at 30 k-points) and 28 s (bands at 97 k-points) on 16 vCPUs (AMD EPYC).", "r²SCAN+rVV10+SOC single point with band energies (16 atoms, 12 k-points, bands at 11 k-points): 22 s on 16 vCPUs (AMD EPYC).", "Together these used 37 vCPU-minutes."]}}